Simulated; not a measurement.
{"formula": "Sr4Au5Ge2", "space_group": "P2/m", "property": "Bader charges", "method": {"name": "r²SCAN, with Bader's analysis of the density", "program": "our DFT code", "known_error": "In our tests on over 100 crystals, our DFT code's and VASP's mean charges of an element differed by 0.01 e in the median, and by about 0.3 e at most, in perchlorates, where our DFT code's match a calculation with all the electrons."}, "notes": ["Sites are numbered by element in the order of the structure's list, and are given only where an element's atoms differ by 0.05 e or more.", "A Bader charge is not an oxidation state: in a salt it's usually smaller, and in an alloy it also counts how the atoms share the space.", "Our own script averages the atoms' charges, and gives any maximum of the density on a bond between two like atoms of a non-metal or metalloid to those atoms.", "Electrons between the atoms, as in an electride, count as an atom's unless the density has a maximum there.", "The values leave out spin–orbit coupling."], "values": {"mean_charges_e": {"Sr": 1.42, "Au": -0.9, "Ge": -0.58}, "charges_of_unlike_sites_e": {"Au1": -0.74, "Au2": -0.96, "Au3": -0.93}, "mean_basin_volumes_Å3": {"Sr": 19.2, "Au": 31.1, "Ge": 25.8}}, "structure": {"cell": {"a": 7.549, "b": 4.394, "c": 8.562, "beta": 91.67}, "sites": [["Sr", "2m", 0.2338, 0, 0.3805], ["Sr", "2m", 0.2744, 0, 0.8682], ["Au", "1b", 0, 0.5, 0], ["Au", "2n", 0.0854, 0.5, 0.6494], ["Au", "2n", 0.3516, 0.5, 0.1285], ["Ge", "2n", 0.4335, 0.5, 0.6274]], "relaxed_in": "r²SCAN", "starting_structure": "a calculated one from the Alexandria database"}, "ground_state": {"method": "r²SCAN", "program": "our DFT code", "energy_above_hull_meV_per_atom": 89, "magnetic_order": "none"}, "run_times": {"this_property": ["Our DFT code, r²SCAN single point with Bader charges (11 atoms, 320 k-points): 31 s on 16 vCPUs (Intel Xeon)."]}}